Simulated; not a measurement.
{"formula": "Ba2LaAg5S6", "space_group": "C2/m", "property": "Seebeck coefficient against doping and temperature", "of": {"carriers": "holes"}, "method": {"name": "Boltzmann equation at a constant relaxation time, on r²SCAN's bands with spin–orbit coupling", "program": "The DFT code and BoltzTraP2 26.3.1", "known_error": "In our only tests with gaps over 1 eV in r²SCAN, on three oxides and TiCoSb, whose gaps reach 2.2 eV, it fell short of all 14 measured coefficients, typically by a third. Our checks add no k-points between the lines that a note describes, so a value can occasionally be off by several times what they show, above all where many bands cross near an edge, as in a supercell."}, "notes": ["Each mass is that of one parabolic band with as many holes and the same conductivity or Seebeck coefficient.", "The values without an axis are for grains of all orientations side by side. In so low a symmetry the axes are the conductivity's principal ones, which are found anew at each doping and temperature.", "While one sign of carrier conducts, the coefficient depends on how the relaxation time changes with energy, and not on its length. The second set of values has scattering in proportion to the density of states, which in doped crystals missed measurements by more, nearly always falling short, and sometimes had the wrong sign.", "Doping only moves the Fermi level in the static crystal's bands, which is crude at 10²¹ per cm³. Phonon drag and polarons are left out, and whether the crystal can be so doped or so heated isn't calculated.", "The remaining notes are on the crystal's structure and ground state.", "r²SCAN puts Cu's and Ag's filled d levels too high, so such a compound's gap is typically 0.6 to 1.1 eV too narrow, and can close."], "caution": "Some of these results are doubtful; see the notes after them.", "values": {"net_doping_per_cm3": [1e+18, 1e+19, 1e+20, 1e+21], "seebeck_coefficient_microvolt_per_K": {"300 K": [529, 333, 156, 47], "600 K": [637, 439, 249, 102], "900 K": [706, 509, 314, 149]}, "seebeck_coefficient_with_scattering_by_density_of_states_microvolt_per_K": {"300 K": [461, 265, 89, 4], "600 K": [563, 365, 175, 37], "900 K": [626, 428, 234, 72]}, "seebeck_coefficient_by_axis_microvolt_per_K": {"best conducting": {"300 K": [529, 333, 156, 43], "600 K": [632, 434, 243, 89], "900 K": [694, 496, 301, 131]}, "second": {"300 K": [534, 340, 172, 37], "600 K": [653, 455, 263, 105], "900 K": [719, 521, 326, 158]}, "third": {"300 K": [520, 322, 124, 112], "600 K": [632, 435, 251, 168], "900 K": [743, 545, 355, 206]}}, "conductivity_over_relaxation_time_1e18_per_ohm_m_s": {"300 K": [0.02, 0.2, 1.7, 9.3], "600 K": [0.013, 0.13, 1.2, 8.6], "900 K": [0.01, 0.1, 0.98, 7.8]}, "conductivity_over_relaxation_time_by_axis_1e18_per_ohm_m_s": {"best conducting": {"300 K": [0.04, 0.39, 3.4, 18], "600 K": [0.026, 0.26, 2.4, 16], "900 K": [0.019, 0.19, 1.8, 14]}, "second": {"300 K": [0.013, 0.12, 1.1, 7.6], "600 K": [0.0094, 0.093, 0.9, 6.8], "900 K": [0.0076, 0.076, 0.75, 6.3]}, "third": {"300 K": [0.008, 0.078, 0.62, 2.4], "600 K": [0.0047, 0.046, 0.41, 3.1], "900 K": [0.0038, 0.038, 0.37, 3.4]}}, "undoped_seebeck_coefficient_microvolt_per_K": {"900 K": -551}, "undoped_seebeck_coefficient_with_scattering_by_density_of_states_microvolt_per_K": {"900 K": -846}, "undoped_seebeck_coefficient_by_axis_microvolt_per_K": {"best conducting": {"900 K": -528}, "second": {"900 K": -693}, "third": {"900 K": 35}}, "undoped_conductivity_over_relaxation_time_1e18_per_ohm_m_s": {"900 K": 0.00016}, "undoped_conductivity_over_relaxation_time_by_axis_1e18_per_ohm_m_s": {"best conducting": {"900 K": 0.00029}, "second": {"900 K": 0.00017}, "third": {"900 K": 3e-05}}, "undoped_carriers_of_each_sign_per_cm3": {"900 K": 3700000000000000.0}, "fermi_level_below_the_valence_band_top_eV": {"300 K": [-0.1, -0.04, 0.04, 0.18], "600 K": [-0.26, -0.14, -0.02, 0.16], "900 K": [-0.46, -0.28, -0.09, 0.13]}, "conductivity_mass_in_electron_masses": {"300 K": [1.4, 1.4, 1.7, 3.0], "600 K": [2.1, 2.1, 2.3, 3.3], "900 K": [2.8, 2.8, 2.9, 3.6]}, "seebeck_mass_in_electron_masses": {"300 K": [1.3, 1.3, 1.4, 1.6], "600 K": [1.5, 1.5, 1.6, 1.9], "900 K": [1.7, 1.7, 1.8, 2.0]}, "highest_power_factor_over_relaxation_time_1e10_W_per_m_K2_s": {"300 K": 4.1, "600 K": 9.5, "900 K": 17}, "doping_at_that_power_factor_per_cm3": {"300 K": 1e+20, "600 K": 4e+20, "900 K": 1e+21}, "seebeck_coefficient_at_that_power_factor_microvolt_per_K": {"300 K": 153, "600 K": 151, "900 K": 149}, "gap_of_these_bands_eV": 1.69}, "structure": {"cell": {"a": 14.033, "b": 4.266, "c": 11.261, "beta": 94.75}, "sites": [["Ag", "2a", 0, 0, 0], ["Ag", "4i", 0.0195, 0, 0.2533], ["Ag", "4i", 0.3563, 0, 0.0358], ["Ba", "4i", 0.251, 0, 0.709], ["La", "2d", 0, 0.5, 0.5], ["S", "4i", 0.1322, 0, 0.4477], ["S", "4i", 0.1581, 0, 0.0996], ["S", "4i", 0.414, 0, 0.2574]], "relaxed_in": "r²SCAN", "starting_structure": "a measured one from the Crystallography Open Database"}, "ground_state": {"method": "r²SCAN", "program": "dft", "energy_above_hull_meV_per_atom": 0, "magnetic_order": "none"}, "notes_on_the_results": {"notes": ["The bands have a gap of 1.69 eV, against a gap of 1.70 eV without spin–orbit coupling. r²SCAN puts empty f bands too low and filled ones too high, so these results would be unreliable if the narrow f bands of La lay near a band edge, which this calculation doesn't tell.", "Within 0.3 eV of their top, the valence bands have maxima at Γ (one valley) and at a point near k = (0.75, 0, 0.31) (2 valleys, 0.25 eV lower). Here k is in the reciprocal axes of the conventional cell. Valleys with a barrier of under 15 meV between them count as one. Where two bands cross, the interpolation can make the crossing look like a valley.", "The sums count the calculated bands' states within 1.2 eV of the band edges, with BoltzTraP2's limit on the Fermi function's argument (fd._FD_XMAX) set to 60. For the second set, our script finds the mean squared velocity at each energy in bins of 0.005 meV, on up to eight randomly shifted k-meshes.", "BoltzTraP2 interpolated the bands from 1,394 k-points that symmetry leaves distinct, and misses further points near the edges by about 1 meV. The crystal's lattice planes lie up to 11.2 Å apart, so each k-point near a band edge was put on a line of 16 across the zone, at right angles to those planes. As a check, the sums were repeated with lines of half as many, and with a Fourier series that is smoother from one line to the next, each time with other random shifts. That changes the given tables of Seebeck coefficients and conductivities by 4% or less, with a coefficient's size taken as at least 86 μV/K and at most 500.", "The undoped values hang on the gap, and the coefficient above all on the assumption that electrons and holes have the same relaxation time. At 900 K they hold only for a perfect crystal, since a real one's defects can outnumber so few carriers. At 300 and 600 K so few carriers cross the gap that they aren't given.", "The highest power factor is sought among the dopings of 10¹⁷ to 10²¹ per cm³ that give the coefficient the carriers' own sign, and leave the Fermi level within 0.5 eV of the gap. At 900 K it is still rising at one of those limits."]}, "run_times": {"this_property": ["r²SCAN+SOC single point with band energies, 9 runs (14 atoms, 36 k-points): from 24 s (bands at 39 k-points) to 4.4 min (bands at 208 k-points) on 16 vCPUs, summing to 22 min.", "BoltzTraP2, band interpolation and Boltzmann transport, 3 runs (14 atoms, 12 bands): from 19 s (706 irreducible k-points) to 33 s (1,394 irreducible k-points) on 4 vCPUs (AMD EPYC), summing to 79 s.", "BoltzTraP2, band interpolation and search for valleys (14 atoms, 12 bands, 151 irreducible k-points): 2 s on 4 vCPUs (Intel Xeon).", "Together these used 6.1 vCPU-hours."]}}